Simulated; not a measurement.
{"formula": "Bi2Se3", "space_group": "C2/m", "property": "point defect", "of": {"defect": "Zr on Bi's site", "site": ["Bi", "4i", 0.2331, 0, 0.6989]}, "method": {"name": "HSE06 supercell at one k-point, with the atoms held where r²SCAN+rVV10 left them after a search in PBEsol, and corrected for its size", "program": "VASP 6.6.1, with our DFT code for the band gap and the permittivities, and pydefect 0.10.1 for the correction", "known_error": "Twenty donors' levels were 0.13 eV from measured ones on average, but the eight deeper than 0.1 eV were 0.3 off and the worst 1.2."}, "notes": ["Where Zr has a partly filled d or f shell, its levels are less sure, since its structures and spins are r²SCAN's, and a hybrid too can misplace such a shell.", "A shallow level's depth isn't the hybrid's own, since the model takes its mass and permittivity from the study in r²SCAN.", "The remaining notes are on the crystal's structure and ground state.", "The ground state's two gaps alone don't show whether spin–orbit coupling has inverted the bands.", "Without spin–orbit coupling, the gap in r²SCAN+rVV10 of a compound of Pb, Bi or Po can be far wider than the real one, as it is in PbTe and Bi₂Te₃.", "With spin–orbit coupling a gap in r²SCAN+rVV10 is usually too narrow, unless the bands are inverted, so it needn't be nearer the real one than the gap without."], "caution": "Some of these results are doubtful; see the notes after them.", "values": {"host_band_gap_eV": 0.84, "stable_charges": [1, 0], "transition_levels": [{"charges": "+1/0", "above_valence_band_eV": 0.84, "below_conduction_band_eV": 0.0, "kind": "shallow donor"}]}, "structure": {"cell": {"a": 14.923, "b": 4.044, "c": 9.557, "beta": 93.8}, "sites": [["Bi", "4i", 0.0217, 0, 0.2916], ["Bi", "4i", 0.2331, 0, 0.6989], ["Se", "4i", 0.1705, 0, 0.1391], ["Se", "4i", 0.3597, 0, 0.5049], ["Se", "4i", 0.4323, 0, 0.1439]], "relaxed_in": "r²SCAN+rVV10", "starting_structure": "a calculated one from the Materials Cloud three-dimensional crystals database, as copied in the data set Massive Atomic Diversity"}, "ground_state": {"method": "r²SCAN+rVV10", "program": "our DFT code", "energy_above_hull_meV_per_atom": 62, "magnetic_order": "none"}, "notes_on_the_results": {"notes": ["Charges from +1 to −1 were calculated, in a supercell of 50 atoms whose images lie 9.6 Å apart. There, at one mean-value k-point, away from Γ, VASP relaxed ten defect structures with PBEsol, and then, with r²SCAN+rVV10, the best at each charge that the defect held. A relaxation stops, often at its first step in the second functional, once it is predicted to gain under 4 meV more in the first or 8 meV in the second, and that gain is counted. One that runs out of steps may have up to 50 meV left. The size correction (after Kumagai and Oba) uses a static permittivity of 14 to 81 by axis. Of two sites it is on the one that is lowest at a charge of +1, by 0.22 eV in PBEsol. Its other charges were started only there, and on another site its levels may differ.", "VASP then ran HSE06 on two of the defect's structures and on the perfect cell, with the atoms held. Those are the states that were stable in r²SCAN or might become so, and the hybrid hasn't tested any other charge. The valence-band top is the perfect cell's highest level, moved by r²SCAN's step from its k-point to the true top, and the gap of 0.8 eV is HSE06's by our DFT code. These values leave out spin–orbit coupling, which narrows the ground state's gap by 0.23 eV.", "As the Fermi level rises through the gap, the defect's charge goes from +1 to 0. (+1/0) is shallow: no deeper state of its electron was found, and a hydrogen-like model with a calculated band mass of 0.2 free-electron masses binds it by under 0.01 eV. No negative state was found to be stable in the gap.", "Counting from the valence-band top, the study from r²SCAN+rVV10's energies, in the same gap, has (+1/0) shallow, under 0.01 eV from the conduction-band bottom by a hydrogen-like model.", "At a charge of +1, it has 7 Se at 2.73 to 2.91 Å, where Bi had 5 Se at 2.73 to 3.07 Å, and lies 0.3 Å off the site.", "Places off the site weren't searched at a charge of +1, and so small an ion may lie lower at one. Only the nearest neighbours are listed, so longer bonds may be left out.", "The remaining notes are on the crystal's structure and ground state.", "The crystal lies 62 meV per atom above another structure of this formula, a measured one (COD 9011965) in space group R-3m."]}, "run_times": {"this_property": ["Our DFT code, r²SCAN single point, 2 runs (10 atoms): 9 s (40 k-points) and 14 s (144 k-points) on 4 vCPUs (AMD EPYC).", "Our DFT code, r²SCAN single point with band energies (10 atoms, 96 k-points, bands at 140 k-points): 14 s on 16 vCPUs (AMD EPYC).", "Our DFT code, r²SCAN single point with band energies, 5 runs (10 atoms): from 15 s (81 k-points, bands at 4 k-points) to 21 s (96 k-points, bands at 39 k-points) on 4 vCPUs (AMD EPYC), summing to 87 s.", "Our DFT code, HSE06 single point with band energies (10 atoms, 60 k-points, bands at 6 k-points): 3.0 min on 16 vCPUs (AMD EPYC).", "Our DFT code, r²SCAN DFPT Γ-point phonons, permittivity and Born charges with their ground state (10 atoms, 144 k-points, further k-points of its own for the field's response): 2.1 min on 16 vCPUs (AMD EPYC).", "pydefect, finite-size charge corrections, 10 runs: 2 to 4 s each on 4 vCPUs, summing to 25 s.", "Its runs, timed or not, include those on the perfect crystal, and the semilocal search for the defect's structures."]}}